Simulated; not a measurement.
{"formula": "SrHgAl", "space_group": "Imm2", "property": "relaxed structure and formation energy", "method": {"name": "r²SCAN", "program": "our DFT code", "known_error": "On alloys and other crystals with few anions or none in our tests, it missed measured formation enthalpies by 0.05 eV per atom and volumes by 1.5% on average. Its competing phases and elements may have used any of our builds. Put on one zero, their energies agreed within 0.13 meV per atom in nine of ten, but about one magnetic run in fifty ended in another state."}, "notes": ["A learned potential took the relaxation's first steps, and DFT finished it. No distortion of lower symmetry was looked for, except any that an order of spins or orbitals brings, so the crystal may be unstable against one.", "The values with spin–orbit coupling rest on a further run, with no atom moved. All the others leave it out. In our tests on six compounds, our DFT code and VASP differed by 0.01 eV per atom on average in the coupling's effect on the formation energy.", "The hull is built from a list of measured and predicted phases of these elements, in the same method. Most of those were relaxed by a learned potential and then loosely by DFT, which in a few left the potential's cell as it was.", "The states at the Fermi level are averaged over about 0.1 eV.", "A label such as Sr1 counts that element's sites, in the structure's order.", "Our list of phases has no other structure of this formula, so none was compared."], "values": {"formation_energy_eV_per_atom": -0.461, "energy_above_hull_meV_per_atom": 0, "cohesive_energy_eV_per_atom": 2.41, "band_gap_eV": 0.0, "states_at_fermi_level_per_eV_per_atom": 0.41, "unenhanced_sommerfeld_coefficient_mJ_per_K2_per_mol_of_atoms": 0.96, "density_g_per_cm3": 6.65, "volume_Å3_per_atom": 26.23, "magnetic_order": "none", "formation_energy_with_spin_orbit_eV_per_atom": -0.508, "band_gap_with_spin_orbit_eV": 0.0, "states_at_fermi_level_with_spin_orbit_per_eV_per_atom": 0.39, "dimensions_of_bonding": 3, "is_polar": true, "nearest_neighbours_Å": {"Hg–Al": 2.8, "Sr–Al": 3.29, "Sr–Hg": 3.32}, "neighbours": {"Sr1": "6 Al (4 at 3.29 and 2 at 3.48 Å), 6 Hg (4 at 3.42 and 2 at 3.57 Å) and 2 Sr at 3.98 Å", "Sr2": "6 Hg (2 at 3.32 and 4 at 3.40 Å), 6 Al (2 at 3.37 and 4 at 3.64 Å) and 2 Sr at 3.98 Å", "Hg": "3 Al (2 at 2.80 and 1 at 2.87 Å), 6 Sr at 3.32 to 3.57 Å and 1 Hg at 3.48 Å", "Al": "3 Hg (2 at 2.80 and 1 at 2.87 Å), 1 Al at 2.86 Å and 6 Sr at 3.29 to 3.64 Å"}, "lowest_mixture_of_other_formulas": [{"formula": "SrHgAl3", "space_group": "I4mm", "share_of_atoms": 0.556, "formation_energy_eV_per_atom": -0.341, "structure_is_by_analogy": true}, {"formula": "SrHg", "space_group": "Pm-3m", "share_of_atoms": 0.444, "formation_energy_eV_per_atom": -0.58, "structure_is_from": "the Materials Project"}], "energy_above_that_mixture_meV_per_atom": -14}, "structure": {"cell": {"a": 4.815, "b": 7.862, "c": 8.313}, "sites": [["Sr", "2a", 0, 0, 0], ["Sr", "2b", 0, 0.5, 0.0753], ["Hg", "4d", 0, 0.2212, 0.3756], ["Al", "4d", 0, 0.3179, 0.7079]], "relaxed_in": "r²SCAN", "before_relaxation": {"source": "a calculated one from the Alexandria database", "space_group": "Imm2", "cell": {"a": 4.847, "b": 7.896, "c": 8.37}, "sites": [["Sr", "2a", 0, 0, 0], ["Sr", "2b", 0, 0.5, 0.0783], ["Hg", "4d", 0, 0.2201, 0.3777], ["Al", "4d", 0, 0.3198, 0.7095]]}}, "notes_on_the_results": {"notes": ["The formation energy is relative to fcc Sr (ferromagnetic in r²SCAN, unlike the real metal; the moments lower that metal by about 8 meV per Sr atom), solid Hg and fcc Al.", "The relaxed crystal is itself among the listed phases, one from Alexandria.", "No lower state came from starting with parallel spins."]}, "run_times": {"relaxation_and_ground_state": ["The learned potential PET-MAD, first guess at the structure, which DFT may not use (6 atoms): 11 s on 4 vCPUs (Intel Xeon).", "Our DFT code, r²SCAN single point, 5 runs (6 atoms): from 10 s (72 k-points, spin-polarised) to 26 s (256 k-points, spin-polarised, light settings) on 4 vCPUs (Intel Xeon), summing to 86 s.", "Our DFT code, r²SCAN relaxation, 2 runs (6 atoms): 15 s (256 k-points, 5 steps) and 58 s (576 k-points, 4 steps) on 4 vCPUs.", "Our DFT code, r²SCAN single point with band energies (6 atoms, 288 k-points, bands at 224 k-points): 22 s on 4 vCPUs (AMD EPYC 9R45).", "Our DFT code, r²SCAN single point with density of states (6 atoms, 144 k-points, 1,152-point k-mesh for the density of states): 24 s on 4 vCPUs (Intel Xeon 6975P-C).", "Our DFT code, r²SCAN+SOC single point with density of states (6 atoms, 144 k-points, 1,152-point k-mesh for the density of states): 92 s on 4 vCPUs (Intel Xeon 6975P-C).", "Together these used 21 vCPU-minutes."]}}